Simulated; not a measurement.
{"property": "binding of a point defect to a dislocation", "host": "ZnSe", "host_structure": "zinc-blende", "dislocation": "perfect screw dislocation", "burgers_vector": "1/2⟨110⟩, 4.01 Å long", "line": "⟨110⟩", "form": "another bonding, which relaxed from the start 'glide set, reconstructed with a double period'", "defect": "Sb in place of Se", "series": ["Substitutes for Se, and its vacancy, at the perfect screw dislocation (glide set) in ZnSe, by defect", "Sb in place of Se at the dislocations of ZnSe, by dislocation"], "definition": "The defect's energy in the perfect crystal less that at its best place found at the core, each over the same cell without it, so that a positive value means attraction. The defect is defined by the atoms added and removed, and may take any shape. The main value has the Fermi level at the middle of each method's own gap, and on each side the charge that HSE06 makes stable there, among those found. The cores' own bands keep their filling.", "cell": "A periodic cell of 576 atoms, 16.0 Å long along the line, has two straight dislocations of opposite sign. Each lies 20 Å from the nearest other, and the cell was strained to cancel its mean stress, except along the line. They were begun undissociated, and the cell is too small for widely split partials. One dislocation takes the defect.", "method": "Plane-wave PAW DFT in our DFT code, at 0 K, with no vibrations or spin–orbit coupling. Every run has a cutoff of 330 eV (the middle of its fade, and below the program's default for many elements), with our DFT code's larger frozen core for Se, and Gaussian smearing of 0.01 eV. r²SCAN relaxed the structures, at its own lattice. The values in HSE06 and a dielectric-dependent r²SCAN hybrid (15.6% exact exchange, which is 1/ε∞ in r²SCAN) are single points on those. Each supercell's energy follows our DFT code's search for lower electronic states, magnetic ones included. The reference is a perfect supercell of 576 atoms with the same length along the line. Forces are under 0.02 eV/Å, at the k-point (¼, ¼, ¼). Charged cells have Kumagai and Oba's correction, with r²SCAN's static permittivity (a mean of 9.5), and the two cells are aligned by the potential at the atoms farthest from the cores. A charge counts only where our own test finds its carriers bound to the defect, and not spread through the cell or along a core. A carrier that only a hybrid's own relaxation would trap is missed.", "search": "At the core the learned potential PET-MAD made 56 relaxations, from unlike sites and from random leaps. At each charge of the main search another learned potential relaxed 36 starts. DFT relaxed 35 structures: the lowest of those and some sites picked for their strain or bonding, and at other charges its own lowest and some with a bond opened. The perfect crystal was searched likewise, with 12 in DFT.", "known_errors": "This kind of calculation missed its small check against measurements. In Si, r²SCAN binds neutral O 44% and neutral B 90% more strongly than measured, and neutral Au 53% more weakly, though measurements average over sites. A weaker check of sites, mostly against images of nitride alloys, passed with 9 of 10: in eight cases in GaN, AlN and diamond (four from one experiment) r²SCAN puts the solute on the observed side of the core, as its size alone would, and in GaN it picks the dislocation that gathers more Al, but not the one that gathers more Mg. Binding energies in other hosts, and the charge levels, are unchecked. In 15 repeats, a cell with 1.8 times the atoms changed r²SCAN's binding by 0.025 eV (3%) on average, and by up to 0.08 eV (20%) for a charged dopant in GaAs. In 5, a longer line changed it by 0.016 eV (1%) on average. In 29 random cases, two searches from different seeds, one twice as wide and neither with exchanges of atoms, gave main values within 0.05 eV in 25. For a vacancy and an interstitial in SiC they differed by 0.6 and 0.7 eV (19 and 66%). In 6 cases the energy at some charge differed by over 0.1 eV, so the other charges and the levels are less sure. On 67 bindings in 14 semiconductors, r²SCAN in VASP differed by 0.024 eV (2%) on average, and at most by 0.18 eV (43%), for Cu in InP. That leaves out five in which VASP ended in another spin state, and those in which it gave no value. In 58 tests of r²SCAN, PBEsol and RPBE on small cells, these settings gave forces within 0.5% of those at 600 eV with the default cores.", "charge": {"at_the_core": 1, "in_the_perfect_crystal": -1}, "binding_energy_eV": {"r²SCAN": 0.64, "dielectric-dependent r²SCAN hybrid": 0.76}, "by_charge": {"+3": {"r²SCAN at the core": "1 Zn + 2 Se at 2.56–2.68 Å, 0.0 μB, but not stable while the clean core is neutral, so the core itself may hold these carriers", "r²SCAN in the perfect crystal": "leaves holes in a band"}, "+2": {"r²SCAN at the core": "3 Zn + 1 Se at 2.55–2.79 Å, 1.0 μB, but not stable while the clean core is neutral, so the core itself may hold these carriers", "r²SCAN in the perfect crystal": "4 Zn at 2.62–2.72 Å, 2.9 μB, and metastable, as freeing carriers to a band gains 0.17 eV"}, "+1": {"r²SCAN at the core": "3 Zn + 1 Se at 2.51–2.72 Å, 0.0 μB", "r²SCAN in the perfect crystal": "4 Zn at 2.58–2.73 Å, 2.0 μB", "binding_eV": {"r²SCAN": 1.76, "HSE06": 2.04}}, "0": {"r²SCAN at the core": "4 Zn at 2.58–2.67 Å, 1.0 μB", "r²SCAN in the perfect crystal": "4 Zn at 2.54–2.71 Å, 1.0 μB", "binding_eV": {"r²SCAN": 0.54}}, "−1": {"r²SCAN at the core": "4 Zn at 2.47–2.56 Å, 0.0 μB", "r²SCAN in the perfect crystal": "4 Zn at 2.50–2.51 Å, 0.0 μB", "binding_eV": {"r²SCAN": 0.33, "HSE06": 0.35}}}, "charge_levels": {"about": "Transitions between the charges that count, in eV above the perfect crystal's valence edge, so with no shallow, hydrogen-like ones. HSE06 has only the charges that r²SCAN makes stable, or nearly so, in or near its gap, at the core or in the crystal. The core's are given only within the window in which the clean core stays neutral, as judged by the clean array's bands and by opening or forming a bond to trap two carriers, with like trials of one. Here it's narrowed by a deeper trap, which separate runs found by relaxing a guest's charged form without the guest.", "r²SCAN": {"crystal's_gap": 1.88, "in_the_perfect_crystal": {"+1/0": 0.14, "0/−1": 0.62}, "window": [0.12, 1.77], "at_the_core": {"+1/−1": 1.09}, "binding_eV_with_the_Fermi_level_at_the_window's_ends": [1.76, 0.33]}, "HSE06": {"crystal's_gap": 2.42, "window": [0.4, 2.31], "at_the_core": {"+1/−1": 1.5}, "binding_eV_with_the_Fermi_level_at_the_window's_ends": [0.35]}}, "by_place": {"about": "r²SCAN's binding at each unlike place that it relaxed, with the charge −1 there and in the perfect crystal.", "columns": ["x from the core's middle (Å)", "y", "the clean site's volume (% over the crystal's)", "nearest atoms", "binding (eV)"], "rows": [[-3.1, -0.6, 0.8, "4 Zn at 2.47–2.56 Å", 0.33], [0.6, -0.6, 8.6, "4 Zn at 2.46–2.64 Å", 0.28], [2.6, 2.4, 2.0, "4 Zn at 2.46–2.64 Å", 0.27], [2.6, 2.4, 2.0, "4 Zn at 2.48–2.57 Å", 0.19], [-1.7, -3.8, 2.0, "4 Zn at 2.48–2.54 Å", 0.18], [3.9, -0.7, -2.4, "4 Zn at 2.53–2.55 Å", 0.16], [-10.2, 9.2, 0.2, "4 Zn at 2.50–2.51 Å", 0.02, "between the dislocations"]]}, "structures_in_r²SCAN": {"about": "Of the main states. Atoms are given in Å from the guest, with z along the line, and at the core y normal to {111}. The crystal's nearest neighbours are 2.45 Å apart. A Löwdin charge depends on its basis, and suits only a comparison of the two places.", "clean_core": {"period_ang": 4.01, "in_8.01_ang_of_line": {"rings_of_3_4_5_or_7_atoms": {}, "atoms_without_their_four_usual_neighbours": {"Se bonded to 3 Zn": 2, "Zn bonded to 3 Se": 2}}, "shortest_and_longest_bonds_ang": {"Zn–Se": [2.31, 2.59]}, "least_and_greatest_bond_angle_deg": [86, 135]}, "at_the_core": {"ang_from_the_core's_middle": 1.1, "clean_site's_Voronoi_volume_percent_over_the_crystal's": 8.6, "clean_site's_neighbours": {"Zn": 3}, "electron's_potential_energy_at_the_clean_site_over_the_far_atoms'_eV": 0.5, "nearest_atoms": "3 Zn + 1 Se at 2.51–2.72 Å", "ang_off_its_site": 1.38, "host_atoms_that_moved_over_0.3_bonds": 1, "Lowdin_charge_e": -0.68, "moment_added_to_the_cell_muB": 0.0, "charge_correction_eV": 0.08, "atoms": ["Sb 0.00 0.00 0.00", "Zn -2.02 1.43 -0.40", "Zn 2.33 1.05 -0.10", "Zn -0.17 -2.45 -0.86", "Se 0.00 -0.03 2.72", "Se 1.10 -3.32 1.13", "Se -0.16 -0.03 -3.75", "Se 3.44 0.10 1.83", "Zn -0.16 -2.50 3.02", "Se 3.34 0.15 -2.18", "Se 1.96 3.45 0.51", "Zn -1.88 1.26 3.37", "Se -4.07 0.26 -0.13", "Se -1.68 3.70 -0.96", "Se -2.52 -3.04 -1.52", "Zn 3.35 -2.35 1.45", "Zn -3.74 -2.22 0.38", "Se 1.03 -3.20 -2.85"]}, "in_the_perfect_crystal": {"nearest_atoms": "4 Zn at 2.50–2.51 Å", "ang_off_its_site": 0.0, "host_atoms_that_moved_over_0.3_bonds": 0, "Lowdin_charge_e": -1.36, "moment_added_to_the_cell_muB": 0.0, "charge_correction_eV": 0.08, "atoms": ["Sb 0.00 0.00 0.00", "Zn -1.18 0.84 2.04", "Zn -1.18 0.84 -2.04", "Zn 0.00 -2.51 0.00", "Zn 2.36 0.84 0.00", "Se -0.01 0.01 -4.06", "Se -0.01 0.01 4.06", "Se -2.34 -3.33 0.00", "Se 1.17 -3.33 -2.03", "Se 1.17 -3.33 2.03", "Se 3.53 0.01 -2.03", "Se 2.36 3.32 0.00", "Se 3.53 0.01 2.03", "Se -3.52 0.01 -2.04", "Se -1.18 3.32 -2.04", "Se -3.52 0.01 2.04", "Se -1.18 3.32 2.04"]}}, "run_times": ["r²SCAN relaxation of the host alone in the dipole's cell, with a search for lower electronic states, in our DFT code (576 atoms): 44 s on one H100.", "a search of a defect's sites and shapes, with the learned potential PET-MAD, 2 runs (576 atoms): 180 to 286 s each on 16 vCPUs (AMD EPYC, AMD EPYC 9755).", "r²SCAN relaxation of the defect in the dipole's cell, with a search for lower electronic states, in our DFT code, 35 runs (576 atoms): 45 to 121 s each on one H100.", "relaxations with a learned potential, and not DFT, 10 runs (576 atoms): 4 to 18 s each on one shared H100.", "r²SCAN relaxation of the host after the guest has left, in the dipole's cell, with a search for lower electronic states, in our DFT code, 7 runs (576 atoms): 42 to 65 s each on one H100.", "HSE06 single point of the defect in the dipole's cell, with a search for lower electronic states, in our DFT code, 5 runs (576 atoms): 98 to 112 s each on one H100.", "HSE06 single point of the host alone in the dipole's cell, with a search for lower electronic states, in our DFT code (576 atoms): 98 s on one H100.", "r²SCAN relaxation of carriers that the clean core traps, in the dipole's cell, with a search for lower electronic states, in our DFT code, 8 runs (576 atoms): 47 to 140 s each on one H100.", "dielectric-dependent r²SCAN hybrid single point of the defect in the dipole's cell, with a search for lower electronic states, in our DFT code (576 atoms): 140 s on one H100.", "dielectric-dependent r²SCAN hybrid single point of the host alone in the dipole's cell, with a search for lower electronic states, in our DFT code (576 atoms): 144 s on one H100.", "r²SCAN relaxation of the host alone in the perfect supercell, with a search for lower electronic states, in our DFT code (576 atoms): 46 s on one H100.", "r²SCAN relaxation of the defect in the perfect supercell, with a search for lower electronic states, in our DFT code, 12 runs (576 atoms): 44 to 584 s each on one H100.", "HSE06 single point of the defect in the perfect supercell, with a search for lower electronic states, in our DFT code, 4 runs (576 atoms): 100 to 140 s each on one H100.", "HSE06 single point of the host alone in the perfect supercell, with a search for lower electronic states, in our DFT code (576 atoms): 96 s on one H100.", "dielectric-dependent r²SCAN hybrid single point of the defect in the perfect supercell, with a search for lower electronic states, in our DFT code (576 atoms): 134 s on one H100.", "dielectric-dependent r²SCAN hybrid single point of the host alone in the perfect supercell, with a search for lower electronic states, in our DFT code (576 atoms): 143 s on one H100."]}